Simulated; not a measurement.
{"material": "amorphous SiO₂/largely crystalline HfO₂ with an oxide layer of 75% Sm and 25% Ta", "family": "dipole layers between amorphous silica and largely crystalline hafnia", "design": {"dopant": "Sm", "codopant": "Ta", "share": 25}, "added_cations_1e14_per_cm2": {"Sm": 5.44, "Ta": 1.81}, "method": "Learned potentials made this structure. NEP89 quenched the two films, and PET-MAD relaxed them, and then, with every mass set to 25 u, melted the middle of the stack at 5000 K, held it at 3200 K for 4.5 ps, cooled it to 1400 K in 9 ps and then to 100 K, and relaxed it. r²SCAN in our DFT code at 500 eV (PAW, Γ point, dipole correction) then relaxed it for up to 12 steps, towards 0.12 eV/Å. Atoms tagged 0 stayed where the potentials put them, and those tagged 2 moved as one body. The undoped stacks' and crystalline oxides' values were calculated beforehand in our DFT code, with the same PAW files. A threshold shift is the vacuum step of a blank, which is the same stack with a layer of HfO₂, less this stack's. The learned potential is poor for open 4f shells, so it melted Y in place of Sm, and only the DFT relaxation tells the two apart. There Sm is trivalent, with its 4f electrons held in the core, so their levels are left out of the gap.", "check_against_measurements": "This method missed its check: for six elements, differences between mean shifts were 0.32 V off, where 0.25 was allowed and predicting no change gives 0.44. That supports a large change's direction, and not its size. The other quantities are unchecked. No measured shift was compared for Sm.", "limits": "There is no silicon channel, gate metal or fixed charge, and the layer was put at the interface by hand. The potentials have no explicit long-range electrostatics. PET-MAD's energies favour large dipoles more than r²SCAN's do, so it probably exaggerates differences between layers. The slab's free faces can set its gap. The melt's height is fixed by an assumed volume for each oxide, which the added thickness mostly repeats.", "note": "This is one small glass. Its step scatters from glass to glass by 0.6 to 1.2 V, depending on the layer, so only the mean of many is a prediction. A state's shares are as our DFT code divides it among the atoms, and another division would give other shares.", "caution": "Some of these results are doubtful; see the notes after them.", "zero_of_the_shifts": "The blank only adds HfO₂ to HfO₂, which should shift nothing, yet its vacuum step lies 0.26 ± 0.05 V from that of the stack with no layer, for an unknown cause. So the zero of these shifts is unsure by about that much, and those from the blank were mostly more negative than the measured ones.", "threshold_shift_of_all_cells_V": {"mean": -0.351, "standard_error": 0.07, "cells": 128, "mean_from_the_stack_with_no_layer": -0.087}, "r2SCAN": {"vacuum_step_hafnia_less_silica_eV": -2.228, "slab_gap_eV": 3.35, "highest_filled_state_shares": {"O": 0.95, "Si": 0.04, "Hf": 0.0, "Ta": 0.0, "Sm": 0.01}, "lowest_empty_state_shares": {"O": 0.32, "Si": 0.0, "Hf": 0.09, "Ta": 0.58, "Sm": 0.01}, "threshold_shift_V": 0.305, "largest_force_left_eV_per_angstrom": 0.16, "dopants": {"Sm": {"effective_coordination_number": 5.67, "oxygen_bond_angstrom": 2.383, "share_of_its_oxygens_on_Si": 0.46, "share_of_its_oxygens_on_Hf": 0.5}, "Ta": {"effective_coordination_number": 6.06, "oxygen_bond_angstrom": 2.02, "share_of_its_oxygens_on_Si": 0.0, "share_of_its_oxygens_on_Hf": 0.92}}, "Si_O_Si_bridges": 43, "oxygens_on_one_Si": 10, "O_O_bonds": 0}, "structure_from_the_learned_potentials": {"cell_angstrom": [10.5, 10.5, 30.0], "elements": "O O O O O Si O Si O O O O Si O Si O Si O Si O O O O Si O Si Si Si O Si O O O Si O Si Si O Si Si O O Si O O Si O Si O O O O O O O Si Si O O O O Si O O O O O O Si O O Si O O O O Hf O Hf Hf Hf Hf O O O O O O O Hf O O O O O O Hf O Hf Hf O O O O O O Hf O O O O Hf O Hf O O O Hf O Hf O O O O Hf O O O O O Hf Hf Hf O O Hf Hf O O Hf O Hf Hf Hf Ta Sm O Sm O O O Sm O Sm O O Sm Sm O Ta O O O O O O", "tags": "1110100010101001100111111110100100011111110100100011001110100000010000101121112222212122212111212212111121221121212122222211221222121111121121121111111111111111111111", "positions_angstrom": [[4.073, 1.847, 10.311], [2.308, 7.777, 10.172], [6.14, 5.397, 11.633], [7.817, 4.798, 8.254], [0.124, 4.161, 12.328], [1.522, 1.25, 6.504], [5.402, 3.393, 7.997], [4.64, 0.647, 6.635], [4.771, 0.66, 15.824], [2.52, 8.545, 5.684], [4.114, 4.682, 10.075], [1.077, 5.396, 6.984], [4.422, 0.376, 9.686], [9.558, 6.74, 8.216], [8.636, 4.002, 7.098], [8.649, 10.436, 12.076], [1.388, 8.153, 11.47], [3.071, 0.876, 6.39], [10.462, 2.067, 8.857], [6.697, 9.655, 16.396], [0.348, 9.37, 11.09], [7.655, 6.781, 10.074], [4.41, 3.286, 18.503], [9.982, 5.568, 11.762], [9.63, 0.912, 9.704], [8.426, 10.466, 13.678], [6.354, 0.511, 15.532], [1.106, 8.886, 6.401], [1.59, 5.123, 14.691], [4.436, 5.568, 6.002], [0.708, 10.421, 5.941], [0.71, 2.96, 10.003], [4.964, 9.688, 6.001], [10.241, 6.297, 6.796], [1.336, 2.779, 5.898], [8.798, 1.985, 15.814], [4.637, 4.869, 11.627], [9.004, 9.224, 14.496], [3.832, 2.05, 11.874], [9.968, 0.236, 11.174], [3.644, 5.577, 12.714], [9.669, 5.164, 10.223], [2.011, 4.146, 6.53], [2.393, 8.518, 12.682], [1.316, 8.785, 8.028], [4.153, 4.334, 8.482], [2.343, 2.816, 12.158], [5.995, 3.208, 6.473], [0.04, 7.7, 6.018], [4.352, 5.691, 7.623], [0.568, 6.793, 11.946], [0.229, 1.408, 12.02], [7.597, 3.036, 6.367], [9.241, 5.176, 6.129], [2.929, 10.236, 9.515], [0.795, 2.86, 11.603], [7.204, 6.637, 11.663], [9.753, 3.099, 7.839], [5.244, 9.963, 10.678], [5.626, 4.54, 5.608], [3.855, 8.33, 7.922], [4.02, 8.399, 6.293], [4.667, 7.1, 5.556], [5.421, 1.825, 5.869], [1.115, 1.322, 8.049], [3.992, 0.864, 12.89], [2.792, 3.655, 7.884], [5.012, 0.698, 8.219], [2.661, 8.774, 8.945], [3.067, 4.83, 5.488], [4.745, 3.347, 12.33], [8.626, 5.834, 9.184], [5.679, 5.927, 17.253], [2.241, 5.421, 20.94], [2.271, 2.003, 24.51], [0.726, 0.605, 18.998], [3.988, 9.589, 20.241], [10.395, 8.604, 18.412], [7.521, 8.4, 24.083], [2.269, 5.814, 22.988], [0.52, 8.401, 24.086], [0.521, 3.15, 24.085], [7.521, 6.927, 22.695], [9.37, 0.343, 20.737], [0.52, 9.652, 22.501], [8.58, 6.052, 12.424], [0.521, 1.679, 22.696], [5.772, 7.255, 24.509], [0.521, 4.402, 22.503], [5.772, 6.9, 19.166], [9.268, 9.694, 24.457], [5.728, 8.375, 20.615], [2.491, 9.358, 16.87], [3.938, 0.702, 18.868], [9.27, 2.003, 24.509], [9.276, 3.075, 20.541], [4.021, 8.4, 24.087], [7.52, 1.678, 22.695], [5.788, 1.708, 19.211], [5.77, 5.814, 22.987], [9.347, 5.591, 20.826], [2.797, 6.295, 16.794], [7.542, 5.598, 19.054], [9.39, 1.089, 17.019], [2.27, 7.254, 24.512], [9.415, 8.378, 20.649], [5.769, 0.565, 22.985], [9.27, 7.253, 24.511], [5.675, 0.356, 20.795], [4.225, 8.3, 14.855], [4.018, 4.4, 22.504], [1.739, 7.821, 17.783], [7.52, 9.651, 22.5], [4.446, 9.28, 16.516], [4.018, 9.65, 22.502], [4.692, 4.224, 15.613], [2.268, 9.695, 24.46], [2.27, 0.565, 22.986], [0.521, 6.928, 22.696], [9.27, 0.565, 22.984], [5.77, 2.004, 24.51], [5.77, 4.446, 24.462], [7.464, 3.005, 18.617], [0.524, 5.867, 18.754], [7.52, 3.15, 24.086], [4.02, 1.678, 22.697], [2.341, 3.036, 20.206], [4.02, 6.927, 22.699], [7.518, 4.401, 22.502], [2.267, 4.445, 24.462], [7.55, 4.147, 20.452], [9.271, 5.814, 22.987], [7.522, 9.467, 20.369], [5.788, 3.035, 20.673], [5.765, 5.591, 20.851], [2.238, 2.106, 18.509], [3.993, 4.358, 20.443], [9.27, 4.443, 24.459], [7.474, 0.499, 19.026], [9.322, 1.645, 19.037], [5.771, 9.696, 24.459], [0.57, 4.376, 20.301], [9.242, 6.886, 19.201], [4.02, 3.15, 24.087], [0.572, 9.64, 20.306], [7.444, 4.665, 17.001], [9.069, 1.341, 14.351], [2.285, 7.209, 14.447], [7.573, 8.124, 18.789], [8.903, 6.334, 17.01], [2.224, 0.118, 20.942], [3.174, 3.888, 14.066], [2.36, 3.546, 17.019], [0.449, 5.015, 16.525], [0.338, 3.115, 18.576], [0.624, 7.457, 16.088], [4.909, 9.312, 12.697], [8.995, 8.579, 16.488], [9.179, 3.564, 15.986], [3.973, 4.84, 17.206], [4.505, 8.448, 18.433], [6.529, 7.892, 12.346], [6.766, 0.136, 13.959], [2.078, 8.469, 19.806], [7.124, 1.902, 15.959], [3.977, 5.789, 19.053]]}, "structure_after_r2SCAN": {"cell_angstrom": [10.5, 10.5, 30.0], "elements": "O O O O O Si O Si O O O O Si O Si O Si O Si O O O O Si O Si Si Si O Si O O O Si O Si Si O Si Si O O Si O O Si O Si O O O O O O O Si Si O O O O Si O O O O O O Si O O Si O O O O Hf O Hf Hf Hf Hf O O O O O O O Hf O O O O O O Hf O Hf Hf O O O O O O Hf O O O O Hf O Hf O O O Hf O Hf O O O O Hf O O O O O Hf Hf Hf O O Hf Hf O O Hf O Hf Hf Hf Ta Sm O Sm O O O Sm O Sm O O Sm Sm O Ta O O O O O O", "tags": "1110100010101001100111111110100100011111110100100011001110100000010000101121112222212122212111212212111121221121212122222211221222121111121121121111111111111111111111", "positions_angstrom": [[3.961, 1.878, 10.212], [2.302, 7.727, 10.129], [6.223, 5.327, 11.642], [7.817, 4.798, 8.254], [0.054, 4.141, 12.334], [1.522, 1.25, 6.504], [5.402, 3.393, 7.997], [4.64, 0.647, 6.635], [4.806, 0.67, 15.615], [2.52, 8.545, 5.684], [4.151, 4.684, 10.084], [1.077, 5.396, 6.984], [4.417, 0.409, 9.669], [9.558, 6.74, 8.216], [8.636, 4.002, 7.098], [8.66, 10.409, 11.94], [1.44, 8.122, 11.455], [3.071, 0.876, 6.39], [10.462, 2.067, 8.857], [6.711, 9.66, 16.312], [0.415, 9.353, 11.113], [7.654, 6.778, 10.075], [4.92, 3.361, 18.389], [9.996, 5.57, 11.763], [9.664, 0.887, 9.678], [8.433, 10.362, 13.529], [6.402, 0.486, 15.416], [1.106, 8.886, 6.401], [1.838, 4.635, 14.635], [4.436, 5.568, 6.002], [0.708, 10.421, 5.941], [0.675, 2.985, 9.997], [4.964, 9.688, 6.001], [10.241, 6.297, 6.796], [1.336, 2.779, 5.898], [8.916, 1.826, 15.684], [4.713, 4.803, 11.635], [8.969, 9.072, 14.28], [3.758, 2.107, 11.763], [10.03, 0.225, 11.131], [3.786, 5.457, 12.786], [9.686, 5.198, 10.224], [2.011, 4.146, 6.53], [2.523, 8.452, 12.608], [1.316, 8.785, 8.028], [4.153, 4.334, 8.482], [2.353, 2.946, 12.071], [5.995, 3.208, 6.473], [0.04, 7.7, 6.018], [4.352, 5.691, 7.623], [0.643, 6.752, 11.987], [0.293, 1.396, 11.985], [7.597, 3.036, 6.367], [9.241, 5.176, 6.129], [2.95, 10.201, 9.571], [0.796, 2.889, 11.594], [7.221, 6.617, 11.657], [9.753, 3.099, 7.839], [5.295, 10.12, 10.713], [5.626, 4.54, 5.608], [3.855, 8.33, 7.922], [4.02, 8.399, 6.293], [4.667, 7.1, 5.556], [5.421, 1.825, 5.869], [1.115, 1.322, 8.049], [3.828, 1.02, 12.916], [2.792, 3.655, 7.884], [5.012, 0.698, 8.219], [2.661, 8.774, 8.945], [3.067, 4.83, 5.488], [4.836, 3.254, 12.241], [8.626, 5.834, 9.184], [5.806, 6.018, 17.118], [2.458, 5.26, 20.79], [2.481, 1.86, 24.353], [0.868, 0.457, 18.844], [4.186, 9.493, 20.095], [10.563, 8.464, 18.293], [7.731, 8.257, 23.926], [2.479, 5.671, 22.83], [0.731, 8.258, 23.928], [0.731, 3.007, 23.928], [7.731, 6.784, 22.538], [9.557, 0.204, 20.596], [0.73, 9.509, 22.343], [8.612, 6.092, 12.435], [0.731, 1.536, 22.538], [5.982, 7.112, 24.352], [0.731, 4.259, 22.345], [5.965, 6.816, 19.05], [9.479, 9.551, 24.299], [5.929, 8.252, 20.509], [2.584, 9.352, 16.917], [4.168, 0.651, 18.68], [9.48, 1.86, 24.352], [9.529, 2.942, 20.389], [4.231, 8.257, 23.929], [7.73, 1.534, 22.538], [6.031, 1.617, 19.08], [5.98, 5.671, 22.83], [9.53, 5.443, 20.665], [2.917, 6.085, 16.685], [7.681, 5.462, 18.9], [9.528, 0.927, 16.87], [2.48, 7.11, 24.354], [9.606, 8.222, 20.516], [5.98, 0.422, 22.827], [9.48, 7.11, 24.353], [5.866, 0.223, 20.631], [4.288, 8.216, 14.885], [4.228, 4.257, 22.347], [1.866, 7.675, 17.603], [7.73, 9.508, 22.342], [4.514, 9.282, 16.46], [4.229, 9.507, 22.344], [5.139, 4.142, 15.604], [2.478, 9.552, 24.302], [2.48, 0.422, 22.828], [0.731, 6.785, 22.539], [9.481, 0.422, 22.827], [5.98, 1.861, 24.352], [5.98, 4.303, 24.304], [7.73, 2.854, 18.501], [0.718, 5.751, 18.652], [7.73, 3.006, 23.928], [4.231, 1.535, 22.539], [2.61, 2.915, 19.94], [4.23, 6.784, 22.542], [7.728, 4.258, 22.345], [2.478, 4.302, 24.305], [7.775, 4.021, 20.295], [9.481, 5.671, 22.829], [7.724, 9.338, 20.229], [6.044, 2.874, 20.593], [5.971, 5.455, 20.709], [2.382, 1.847, 18.343], [4.239, 4.238, 20.293], [9.48, 4.3, 24.301], [7.686, 0.368, 18.9], [9.494, 1.52, 18.894], [5.981, 9.552, 24.301], [0.801, 4.243, 20.131], [9.401, 6.722, 19.037], [4.231, 3.006, 23.929], [0.746, 9.461, 20.144], [7.465, 4.484, 16.739], [9.139, 1.183, 14.225], [2.539, 6.788, 14.194], [7.756, 8.009, 18.647], [9.058, 6.16, 16.896], [2.427, 0.009, 20.761], [3.479, 3.247, 14.315], [2.786, 3.217, 16.857], [0.611, 4.751, 16.441], [0.555, 2.998, 18.355], [0.792, 7.292, 15.939], [4.87, 9.331, 12.708], [9.11, 8.427, 16.325], [9.32, 3.386, 15.812], [4.243, 4.782, 17.135], [4.693, 8.398, 18.336], [6.514, 7.856, 12.338], [6.795, 0.114, 13.846], [2.243, 8.319, 19.68], [7.235, 1.829, 15.87], [4.148, 5.724, 18.943]]}, "notes_on_the_results": {"known_limit": "Where our DFT code holds a lanthanide's 4f shell in the core, it uses pslibrary's PAW files with an added f projector. That projector was set by agreement with VASP, so a repeat in VASP isn't wholly independent. "}, "run_times": ["melt and quench of 2 cells with the learned potential PET-MAD, 64 runs (166 atoms): 3,091 to 5,809 s each on 4 vCPUs (AMD EPYC, Intel Xeon).", "r²SCAN relaxation in our DFT code, 128 runs (166 atoms): 147 to 1,119 s each on 16 vCPUs (AMD EPYC, Intel Xeon).", "HSE06 single point in our DFT code, 4 runs (166 atoms): 480 to 665 s each on 16 vCPUs (AMD EPYC)."]}